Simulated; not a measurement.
{"formula": "NbBS", "space_group": "R-3m", "property": "band gap", "method": {"name": "HSE06, without phonons or spin–orbit coupling", "program": "dft", "known_error": "In our tests HSE06 closed several narrow gaps, of up to 0.3 eV, and an optical one of 0.75 eV. A zero can also be false where the real crystal has a lower symmetry."}, "notes": ["The calculation keeps the crystal's symmetry, so it could miss a gap that needs orbitals or charges to order, or atoms to pair."], "caution": "The crystal's structure or ground state is in some doubt; see the notes after the results.", "values": {"band_gap_eV": 0.0}, "structure": {"cell": {"a": 3.201, "c": 28.603}, "sites": [["Nb", "6c", 0, 0, 0.0554], ["B", "6c", 0, 0, 0.3336], ["S", "6c", 0, 0, 0.2208]], "relaxed_in": "r²SCAN+rVV10", "starting_structure": "a calculated one from the Open Quantum Materials Database"}, "ground_state": {"method": "r²SCAN+rVV10", "program": "dft", "energy_above_hull_meV_per_atom": 18, "band_gap_eV": 0.0, "magnetic_order": "none"}, "notes_on_the_results": {"notes": ["The remaining notes are on the crystal's structure and ground state.", "The crystal lies 18 meV per atom above another structure of this formula, one from our own calculations in space group R3m."]}, "run_times": {"this_property": ["HSE06 single point with band energies (6 atoms, 196 k-points, bands at 5 k-points): 7.4 min on 16 vCPUs (Intel Xeon Platinum 8488C).", "HSE06 single point (6 atoms, 196 k-points): 6.1 min on 16 vCPUs (Intel Xeon).", "Together these used 3.6 vCPU-hours."]}}